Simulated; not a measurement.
{"formula": "CuScS2", "space_group": "P3m1", "property": "point defect", "of": {"defect": "Cu on Sc's site"}, "method": {"name": "DD-RSH-CAM supercell at one k-point, with the atoms held where r²SCAN left them after a search in PBEsol, and corrected for its size", "program": "VASP 6.6.1, with our DFT code for the band gap and the permittivities, and pydefect 0.10.1 for the correction", "known_error": "This sort of defect wasn't checked systematically, but donors' levels deeper than 0.1 eV were 0.4 eV from measured ones on average, and anion vacancies' 0.2 eV."}, "notes": ["Charges from 0 to −4 were calculated, in a supercell of 48 atoms whose images lie 9.6 Å apart. There, at one mean-value k-point, away from Γ, VASP relaxed 13 defect structures with PBEsol, and then, with r²SCAN, the best at each charge that the defect held. A relaxation stops, often at its first step in the second functional, once it is predicted to gain under 4 meV more in the first or 8 meV in the second, and that gain is counted. One that runs out of steps may have up to 50 meV left. The size correction (after Kumagai and Oba) uses a static permittivity of 12 to 21 by axis.", "Where Cu has a partly filled d or f shell, its levels are less sure, since its structures and spins are r²SCAN's, and a hybrid too can misplace such a shell.", "Only the nearest neighbours are listed, so longer bonds may be left out.", "The remaining notes are on the crystal's structure and ground state.", "r²SCAN puts Cu's and Ag's filled d levels too high, so such a compound's gap is typically 0.6 to 1.1 eV too narrow, and can close."], "structure": {"cell": {"a": 3.735, "c": 5.997}, "sites": [["Cu", "1a", 0, 0, 0], ["Sc", "1b", "1/3", "2/3", 0.3989], ["S", "1a", 0, 0, 0.6232], ["S", "1c", "2/3", "1/3", 0.1401]], "relaxed_in": "r²SCAN", "starting_structure": "a measured one from the Crystallography Open Database"}, "values": {"host_band_gap_eV": 2.27, "stable_charges": [0, -1, -2], "further_charges_may_be_stable": true, "transition_levels": [{"charges": "0/-1", "above_valence_band_eV": null, "below_conduction_band_eV": null}, {"charges": "-1/-2", "above_valence_band_eV": 1.12, "below_conduction_band_eV": 1.15}]}, "ground_state": {"method": "r²SCAN", "program": "our DFT code", "energy_above_hull_meV_per_atom": 0, "magnetic_order": "none"}, "notes_on_the_results": {"notes": ["VASP then ran DD-RSH-CAM on two of the defect's structures and on the perfect cell, with the atoms held. Those are the states that were stable in r²SCAN or might become so, and the hybrid hasn't tested any other charge. The valence-band top is the perfect cell's highest level, moved by r²SCAN's step from its k-point to the true top, and the gap of 2.3 eV is DD-RSH-CAM's by our DFT code. DD-RSH-CAM's share of exact exchange falls from 100% at short range to 11% at long range, which is the inverse of the crystal's electronic permittivity, and is half way between at 0.4 Å. In our tests DD-RSH-CAM gives Cu₂O its measured gap, but makes those of CuCl, CuBr and CuI 0.5 to 0.8 eV too wide.", "As the Fermi level rises through the gap, the defect's charge goes from 0 to −1, then −2. (0/−1) isn't settled: at a charge of 0, a further hole may well be held like the one before it, but this method can't show by how much. (−1/−2) lies 1.12 eV above the valence-band top and 1.15 eV below the conduction-band bottom. It isn't known whether the defect can turn positive.", "Counting from the valence-band top, the study from r²SCAN's energies, in HSE06's gap of 1.9 eV, has (0/−1) not settled; (−1/−2) at 0.35 eV. That puts (−1/−2) 1.54 eV below HSE06's conduction-band bottom. That study's energy at a charge of −1 isn't plain r²SCAN's, whose self-interaction tends to spread a carrier. The trapped hole's energy is taken from its orbital, as calculated in the same structure without that carrier.", "At a charge of −2, it has 3 S at 2.22 Å, where Sc had 6 S at 2.54 to 2.66 Å (of which 3 S are now 3.63 Å away), and lies 1.3 Å off the site. At a charge of −1, with one unpaired electron and 85% of the atoms' spin on one Cu, it has 3 S at 2.20 to 2.27 Å, where Sc had 6 S at 2.54 to 2.66 Å (of which 3 S are now 3.32 to 3.59 Å away), and lies 1.2 Å off the site.", "With self-interaction taken out, the study in r²SCAN traps a hole 0.35 eV from the valence-band top, at a charge of −1. Methods can differ by half an eV or more on such a carrier, even on one structure."]}, "run_times": {"this_property": ["Our DFT code, r²SCAN DFPT permittivity and Born charges with their ground state (4 atoms, 243 k-points, further k-points of its own for the field's response): 18 s on 4 vCPUs (AMD EPYC).", "Our DFT code, RPA@r²SCAN dielectric matrix at one q-point with its ground state (4 atoms, 9 k-points, 650 empty bands, 150 eV screening cutoff): 8 s on 4 vCPUs (AMD EPYC).", "Our DFT code, DD-RSH-CAM single point (4 atoms, 243 k-points): 18 s on 16 vCPUs (AMD EPYC).", "Our DFT code, DD-RSH-CAM's screened stand-in single point with band energies (4 atoms, 243 k-points, bands at 2 k-points): 53 s on 16 vCPUs (AMD EPYC).", "Our DFT code, r²SCAN single point (4 atoms, 144 k-points): 5 s on 4 vCPUs (AMD EPYC).", "Our DFT code, HSE06 single point with band energies (4 atoms, 243 k-points, bands at 2 k-points): 26 s on 16 vCPUs (AMD EPYC).", "Our DFT code, r²SCAN single point with band energies (4 atoms, 288 k-points, bands at 4 k-points): 6 s on 4 vCPUs (AMD EPYC).", "Our DFT code, r²SCAN DFPT Γ-point phonons, permittivity and Born charges with their ground state (4 atoms, 243 k-points, further k-points of its own for the field's response): 38 s on 4 vCPUs (AMD EPYC).", "pydefect, finite-size charge corrections, 16 runs: 2 to 3 s each on 4 vCPUs, summing to 41 s.", "Its runs, timed or not, include those on the perfect crystal, and the semilocal search for the defect's structures."]}}